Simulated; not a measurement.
{"formula": "KNbH2Cl8", "space_group": "P-1", "property": "band gap", "method": {"name": "HSE06, without phonons or spin–orbit coupling, but for the values that name the coupling", "program": "dft", "known_error": "We have no test on such crystals, and in our tests on other compounds of early transition metals HSE06 was usually wider than the measured gap, mostly an edge of absorption, by 0.4 to 1.0 eV."}, "notes": ["HSE06's band edges were sought on its k-mesh, at points where the ground state's bands lie at or near their edges, and where its own levels pointed to a narrower gap. So a place that symmetry doesn't fix is usually taken from those bands, and is only rough.", "Coordinates of k are in the reciprocal axes of the conventional cell."], "caution": "The crystal's structure or ground state is in some doubt; see the notes after the results.", "structure": {"cell": {"a": 6.384, "b": 6.96, "c": 6.593, "alpha": 91.58, "beta": 94.8, "gamma": 99.74}, "sites": [["K", "1a", 0, 0, 0], ["Nb", "1e", 0.5, 0.5, 0], ["H", "2i", 0.3633, 0.8156, 0.6257], ["Cl", "2i", 0.1912, 0.8892, 0.5829], ["Cl", "2i", 0.1689, 0.4145, 0.8066], ["Cl", "2i", 0.3958, 0.7866, 0.1242], ["Cl", "2i", 0.3566, 0.3266, 0.2798]], "relaxed_in": "r²SCAN+rVV10", "starting_structure": "a calculated one from the Alexandria database"}, "values": {"band_gap_eV": 3.47, "gap_type": "indirect", "valence_top_at": "near k = (0.23, −0.28, 0.16)", "conduction_bottom_at": "zone-boundary point k = (0, 0, 0.5)", "least_direct_gap_eV": 3.55, "least_direct_gap_at": "zone-boundary point k = (−0.5, 0.5, 0.5)", "band_gap_with_spin_orbit_eV": 3.45}, "ground_state": {"method": "r²SCAN+rVV10", "program": "dft", "energy_above_hull_meV_per_atom": 8, "band_gap_eV": 2.63, "magnetic_order": "none"}, "notes_on_the_results": {"notes": ["The gap with spin–orbit coupling is HSE06's, less the 0.02 eV that the coupling takes from the gap in r²SCAN on this structure.", "The remaining notes are on the crystal's structure and ground state.", "The crystal's relaxation moved far from the starting structure."]}, "run_times": {"this_property": ["HSE06 single point with band energies (12 atoms, 36 k-points, bands at 11 k-points): 9 s on 16 vCPUs (AMD EPYC).", "r²SCAN single point (12 atoms, 36 k-points): 9 s on 4 vCPUs (AMD EPYC).", "r²SCAN single point (12 atoms, 144 k-points): 10 s on 16 vCPUs (AMD EPYC).", "r²SCAN single point with band energies, 2 runs (12 atoms, 36 k-points): 10 s (bands at 151 k-points) and 10 s (bands at 103 k-points) on 16 vCPUs (AMD EPYC).", "r²SCAN single point with band energies (12 atoms, 36 k-points, bands at 30 k-points): 9 s on 4 vCPUs (AMD EPYC).", "r²SCAN+SOC single point with band energies (12 atoms, 36 k-points, with a search for the band edges over many further k-points): 11 s on 16 vCPUs (AMD EPYC).", "Together these used 15 vCPU-minutes.", "Of these, the runs added for a study of the band edges with spin–orbit coupling (methods run: r²SCAN, r²SCAN+SOC) used 12 vCPU-minutes.", "A calculation may also rest on runs that weren't added for it."]}}